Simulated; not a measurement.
{"formula": "MgCdTe2", "space_group": "Amm2", "property": "effective masses", "method": {"name": "r²SCAN+rVV10 without spin–orbit coupling or phonons, as the bare bands' conductivity masses, averaged over each edge's carriers at 300 K", "program": "The DFT code and BoltzTraP2 26.3.1", "known_error": "In our tests against HSE06 with spin–orbit coupling, r²SCAN's mean masses were 8% off for the electrons of 12 semiconductors and 13% off for the holes of nine, which were mostly too light."}, "notes": ["A carrier's mass is the harmonic mean over directions.", "The distance to the next band is the least at one k-point, among the states within 0.1 eV of the edge.", "Spin–orbit coupling on its heavy atoms can change the masses markedly.", "The remaining notes are on the crystal's structure and ground state.", "The gap in r²SCAN+rVV10 is typically 20 to 30% too narrow, by our tests.", "With spin–orbit coupling a gap in r²SCAN+rVV10 is usually too narrow, so it needn't be nearer the real one than the gap without."], "caution": "The crystal's structure or ground state is in some doubt; see the notes after the results.", "structure": {"cell": {"a": 4.646, "b": 9.172, "c": 12.755}, "sites": [["Mg", "2a", 0, 0, 0], ["Mg", "2a", 0, 0, 0.2619], ["Cd", "4e", 0.5, 0.246, 0.5106], ["Te", "2b", 0.5, 0, 0.3804], ["Te", "2b", 0.5, 0, 0.8739], ["Te", "4d", 0, 0.2512, 0.1382]], "relaxed_in": "r²SCAN+rVV10", "starting_structure": "a calculated one from the Alexandria database"}, "values": {"electron_mass_mₑ": 0.2, "electron_masses_by_direction_mₑ": {"along a": 0.16, "along b": 0.2, "along c": 0.24}, "electron_density_of_states_mass_mₑ": 0.19, "effective_density_of_conduction_states_at_300_K_per_cm3": 2e+18, "conduction_bottom_at": "Γ", "distance_to_the_next_conduction_band_eV": 0.38, "hole_mass_mₑ": 0.72, "hole_masses_by_direction_mₑ": {"along b": 0.37, "along c": 0.94, "along a": 2.7}, "hole_density_of_states_mass_mₑ": 1.1, "effective_density_of_valence_states_at_300_K_per_cm3": 2.8e+19, "valence_top_at": "Γ", "distance_to_the_next_valence_band_eV": 0.02}, "ground_state": {"method": "r²SCAN+rVV10", "program": "dft", "energy_above_hull_meV_per_atom": 71, "magnetic_order": "none"}, "notes_on_the_results": {"notes": ["The remaining notes are on the crystal's structure and ground state.", "Another structure of this formula, one from the Materials Project in space group R3m, lies 68 meV per atom below the crystal."]}, "run_times": {"this_property": ["r²SCAN+rVV10 single point with band energies (8 atoms, 32 k-points, bands at 48 k-points): 20 s on 4 vCPUs (AMD EPYC).", "r²SCAN+rVV10 single point with band energies, 5 runs (8 atoms, 32 k-points): from 13 s (bands at 182 k-points) to 19 s (bands at 320 k-points) on 16 vCPUs (AMD EPYC), summing to 80 s.", "BoltzTraP2, band interpolation and Boltzmann transport (8 atoms, 5 bands, 650 irreducible k-points): 20 s on 4 vCPUs (AMD EPYC).", "Together these used 24 vCPU-minutes."]}}